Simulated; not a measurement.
{"formula": "LaZnIn2", "space_group": "Cmcm", "property": "electric field gradients and quadrupole couplings", "method": {"name": "r²SCAN", "program": "dft", "known_error": "In our tests on 74 crystals, 83 quadrupole couplings of various elements lay typically 10% from the measured ones, and within 25% four times in five, though small ones can be far off."}, "notes": ["The gradients are for atoms at rest. Vzz is the tensor's principal value of largest size. A coupling is the size of eQVzz/h, for the isotope's tabulated quadrupole moment Q (Stone, IAEA, INDC(NDS)-0833, 2021).", "Spin–orbit coupling is left out, which can move the gradients at and beside In. In our tests it moved some heavy elements' by next to nothing, and Bi's in Bi₂Se₃ by over half."], "caution": "Some of these results are doubtful; see the notes after them.", "values": {"sites": {"La": {"Vzz_1e21_V_per_m2": 2.54, "asymmetry": 0.35, "isotope": "139La", "quadrupole_coupling_size_MHz": 12.7, "highest_NQR_line_MHz": 2.68}, "Zn": {"Vzz_1e21_V_per_m2": -1.11, "asymmetry": 0.86, "isotope": "67Zn", "quadrupole_coupling_size_MHz": 3.28, "highest_NQR_line_MHz": 0.889}, "In": {"Vzz_1e21_V_per_m2": 5.89, "asymmetry": 0.28, "Vzz_axis": "at 76° to its shortest bond (to Zn)", "isotope": "115In", "quadrupole_coupling_size_MHz": 110, "highest_NQR_line_MHz": 18.2}}}, "structure": {"cell": {"a": 4.672, "b": 11.456, "c": 7.425}, "sites": [["La", "4c", 0, 0.0873, 0.25], ["Zn", "4c", 0, 0.7997, 0.25], ["In", "8f", 0, 0.3731, 0.052]], "relaxed_in": "r²SCAN", "starting_structure": "a calculated one from the Alexandria database"}, "ground_state": {"method": "r²SCAN", "program": "dft", "energy_above_hull_meV_per_atom": 101, "magnetic_order": "none"}, "notes_on_the_results": {"notes": ["By Löwdin's projections, In's p orbital along the axis of Vzz holds 0.73 electrons, and the two across it 0.85 each on average. These counts move charge from anions to cations, so they compare only between sites with like neighbours, and to about 0.03 electron. In our tests an imbalance of under 0.2 electron followed the gradient poorly.", "At La and Zn, a coarser mesh of k-points may change the gradient by up to a quarter, or by 0.04 × 10²¹ V/m² where it is small.", "Where the asymmetry is near 1, Vzz's sign and axis say little."]}, "run_times": {"this_property": ["r²SCAN single point with electric field gradients, 2 runs (8 atoms): 12 s (960 k-points) and 41 s (2,160 k-points) on 16 vCPUs (Intel Xeon).", "r²SCAN single point (8 atoms, 540 k-points): 63 s on 4 vCPUs (Intel Xeon).", "Together these used 18 vCPU-minutes."]}}